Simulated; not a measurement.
{"material": "amorphous SiO₂/largely crystalline HfO₂ with an oxide layer of 75% La and 25% Ba", "family": "dipole layers between amorphous silica and largely crystalline hafnia", "design": {"dopant": "La", "codopant": "Ba", "share": 25}, "added_cations_1e14_per_cm2": {"Ba": 1.81, "La": 5.44}, "method": "Learned potentials made this structure. NEP89 quenched the two films, and PET-MAD relaxed them, and then, with every mass set to 25 u, melted the middle of the stack at 5000 K, held it at 3200 K for 4.5 ps, cooled it to 1400 K in 9 ps and then to 100 K, and relaxed it. r²SCAN at 500 eV (PAW, Γ point, dipole correction) then relaxed it for up to 12 steps, towards 0.12 eV/Å. Atoms tagged 0 stayed where the potentials put them, and those tagged 2 moved as one body. The undoped stacks' and crystalline oxides' values were calculated beforehand in the DFT code, with the same PAW files. A threshold shift is the vacuum step of a blank, which is the same stack with a layer of HfO₂, less this stack's.", "check_against_measurements": "This method missed its check: for six elements, differences between mean shifts were 0.32 V off, where 0.25 was allowed and predicting no change gives 0.44. That supports a large change's direction, and not its size. The other quantities are unchecked. No measured shift was compared for Ba.", "limits": "There is no silicon channel, gate metal or fixed charge, and the layer was put at the interface by hand. The potentials have no explicit long-range electrostatics. PET-MAD's energies favour large dipoles more than r²SCAN's do, so it probably exaggerates differences between layers. The slab's free faces can set its gap. The melt's height is fixed by an assumed volume for each oxide, which the added thickness mostly repeats.", "note": "This is one small glass. Its step scatters from glass to glass by 0.6 to 1.2 V, depending on the layer, so only the mean of many is a prediction. A state's shares are as the DFT code divides it among the atoms, and another division would give other shares.", "zero_of_the_shifts": "The blank only adds HfO₂ to HfO₂, which should shift nothing, yet its vacuum step lies 0.26 ± 0.05 V from that of the stack with no layer, for an unknown cause. So the zero of these shifts is unsure by about that much, and those from the blank were mostly more negative than the measured ones.", "threshold_shift_of_all_cells_V": {"mean": -0.888, "standard_error": 0.074, "cells": 128, "mean_from_the_stack_with_no_layer": -0.624}, "r2SCAN": {"vacuum_step_hafnia_less_silica_eV": 0.181, "slab_gap_eV": 3.892, "highest_filled_state_shares": {"Si": 0.0, "O": 0.94, "Hf": 0.05, "La": 0.0, "Ba": 0.0}, "lowest_empty_state_shares": {"Si": 0.18, "O": 0.7, "Hf": 0.01, "La": 0.05, "Ba": 0.07}, "threshold_shift_V": -2.323, "largest_force_left_eV_per_angstrom": 0.114, "dopants": {"Ba": {"effective_coordination_number": 5.82, "oxygen_bond_angstrom": 2.706, "share_of_its_oxygens_on_Si": 0.5, "share_of_its_oxygens_on_Hf": 0.58}, "La": {"effective_coordination_number": 5.43, "oxygen_bond_angstrom": 2.437, "share_of_its_oxygens_on_Si": 0.22, "share_of_its_oxygens_on_Hf": 0.89}}, "Si_O_Si_bridges": 44, "oxygens_on_one_Si": 9, "O_O_bonds": 0}, "structure_from_the_learned_potentials": {"cell_angstrom": [10.5, 10.5, 30.0], "elements": "Si Si O O O Si O Si Si O O Si O O Si O O O O O O Si O O Si Si Si Si O O O Si O O O O Si O Si O O O O O Si O O O Si O O Si O Si O O Si O O O Si O Si O O O O O Si O Si O Hf O Hf O O O O O O O O O Hf Hf Hf Hf O O O O O O O Hf Hf Hf O O O O O Hf Hf O O O O Hf O Hf O O O Hf O Hf Hf O Hf O O Hf O O O O Hf Hf Hf O Hf O O O O O Hf O Hf O O O La O O O Ba O La La O Ba O O O O O La La La O", "tags": "1101001110111000010010110100001001100010000000110111110001011111001110111111111111212121212221121122212222212222121221221212122121211121211112221111111111111111111", "positions_angstrom": [[0.386, 8.045, 14.132], [5.693, 7.51, 9.737], [6.332, 1.3, 5.438], [6.104, 3.656, 10.993], [5.314, 8.679, 8.645], [4.929, 1.329, 6.291], [6.033, 0.888, 11.442], [7.694, 4.085, 10.764], [2.663, 2.777, 12.736], [9.841, 3.925, 7.165], [8.169, 2.6, 11.487], [7.496, 1.944, 14.48], [10.281, 5.016, 10.769], [1.359, 10.039, 5.684], [8.41, 9.022, 7.632], [3.289, 8.158, 5.865], [5.456, 6.79, 6.661], [8.0, 5.336, 11.703], [3.045, 9.826, 7.877], [9.927, 9.384, 7.203], [4.44, 6.608, 10.281], [8.284, 3.799, 7.626], [3.757, 2.046, 11.734], [4.012, 9.477, 15.668], [10.483, 0.13, 6.33], [8.227, 9.568, 13.545], [7.74, 1.018, 6.212], [6.879, 6.454, 7.356], [4.402, 2.863, 6.372], [0.426, 1.409, 7.2], [1.491, 3.222, 11.621], [3.821, 6.833, 6.644], [3.861, 0.31, 5.601], [0.538, 7.343, 15.583], [9.166, 7.257, 10.854], [8.003, 7.577, 7.027], [0.567, 2.962, 7.591], [3.082, 6.84, 8.122], [1.016, 4.112, 10.364], [7.867, 2.301, 7.199], [8.279, 9.181, 9.224], [9.19, 0.723, 5.458], [6.716, 6.516, 8.975], [3.444, 5.372, 6.017], [4.472, 10.071, 8.651], [1.948, 3.514, 7.017], [9.864, 4.827, 13.238], [4.055, 10.379, 10.192], [2.856, 9.693, 6.247], [10.48, 7.113, 12.864], [6.347, 2.498, 13.471], [3.426, 5.779, 9.285], [6.547, 8.135, 10.964], [9.742, 4.284, 14.717], [8.104, 3.951, 9.218], [0.556, 2.949, 9.209], [3.469, 4.04, 6.967], [1.812, 1.523, 13.391], [7.447, 10.14, 6.994], [6.949, 8.817, 14.095], [6.544, 2.349, 11.868], [3.32, 3.86, 13.674], [9.589, 5.967, 11.953], [9.584, 9.093, 14.309], [3.98, 4.497, 8.472], [5.157, 0.792, 7.825], [2.159, 5.199, 10.049], [6.883, 1.598, 15.898], [4.422, 0.572, 11.623], [7.414, 4.981, 6.931], [8.162, 8.459, 10.707], [8.507, 9.544, 11.902], [7.401, 8.7, 19.845], [1.702, 8.975, 13.875], [7.513, 1.416, 20.408], [9.25, 5.288, 15.925], [0.716, 1.546, 18.898], [1.305, 3.881, 17.933], [7.566, 6.844, 19.001], [2.835, 5.108, 19.905], [6.611, 4.446, 16.838], [9.301, 2.63, 20.857], [2.326, 9.44, 24.554], [5.697, 8.033, 20.928], [2.324, 2.756, 23.028], [2.647, 0.192, 14.745], [5.823, 8.005, 23.034], [1.162, 2.116, 16.86], [4.074, 6.602, 22.548], [5.906, 2.668, 20.92], [9.325, 9.437, 24.558], [7.573, 9.124, 22.741], [2.323, 1.38, 24.501], [9.216, 7.872, 20.887], [9.707, 1.877, 16.663], [4.076, 0.091, 24.126], [4.105, 6.514, 20.402], [0.836, 5.57, 16.754], [2.324, 6.631, 24.503], [0.574, 9.124, 22.738], [0.577, 6.603, 22.547], [8.781, 10.358, 20.113], [0.574, 3.874, 22.735], [5.824, 2.757, 23.028], [7.575, 0.09, 24.127], [2.322, 4.189, 24.555], [7.572, 6.604, 22.548], [2.414, 7.777, 20.951], [4.073, 1.353, 22.544], [7.574, 5.34, 24.127], [0.576, 1.352, 22.542], [9.324, 2.756, 23.028], [0.725, 6.79, 18.298], [5.825, 4.185, 24.557], [9.13, 4.05, 18.569], [4.074, 5.34, 24.129], [7.575, 1.352, 22.544], [0.595, 0.292, 20.426], [0.575, 5.34, 24.126], [9.324, 6.627, 24.501], [0.574, 3.6, 19.82], [4.074, 3.874, 22.74], [2.724, 5.903, 16.421], [9.324, 8.006, 23.032], [5.444, 5.083, 20.133], [4.077, 9.127, 22.737], [9.324, 1.376, 24.497], [3.559, 10.338, 18.546], [2.325, 8.007, 23.031], [4.054, 9.599, 20.303], [0.575, 0.091, 24.124], [10.348, 5.32, 20.433], [4.121, 3.464, 20.047], [0.651, 9.16, 19.289], [5.824, 9.434, 24.562], [2.413, 10.457, 20.97], [9.325, 4.187, 24.555], [2.222, 2.833, 20.844], [8.135, 3.152, 17.167], [7.301, 1.931, 18.502], [0.521, 7.217, 20.269], [5.825, 1.374, 24.495], [7.575, 3.874, 22.738], [5.821, 6.626, 24.503], [4.748, 8.048, 13.979], [3.037, 1.901, 15.874], [5.978, 10.465, 20.093], [4.339, 2.856, 18.241], [10.363, 1.061, 11.731], [5.359, 6.52, 15.407], [7.891, 5.094, 20.376], [5.349, 0.715, 17.528], [0.656, 3.764, 15.385], [9.43, 9.955, 17.197], [7.091, 9.158, 17.925], [8.538, 3.161, 14.745], [1.331, 0.028, 16.281], [4.061, 7.895, 18.97], [8.292, 0.705, 13.776], [4.24, 4.262, 15.898], [7.201, 6.649, 16.711], [2.463, 8.488, 17.406], [4.072, 10.23, 12.942]]}, "structure_after_r2SCAN": {"cell_angstrom": [10.5, 10.5, 30.0], "elements": "Si Si O O O Si O Si Si O O Si O O Si O O O O O O Si O O Si Si Si Si O O O Si O O O O Si O Si O O O O O Si O O O Si O O Si O Si O O Si O O O Si O Si O O O O O Si O Si O Hf O Hf O O O O O O O O O Hf Hf Hf Hf O O O O O O O Hf Hf Hf O O O O O Hf Hf O O O O Hf O Hf O O O Hf O Hf Hf O Hf O O Hf O O O O Hf Hf Hf O Hf O O O O O Hf O Hf O O O La O O O Ba O La La O Ba O O O O O La La La O", "tags": "1101001110111000010010110100001001100010000000110111110001011111001110111111111111212121212221121122212222212222121221221212122121211121211112221111111111111111111", "positions_angstrom": [[0.244, 7.933, 14.079], [5.683, 7.504, 9.732], [6.332, 1.3, 5.438], [5.942, 3.639, 10.838], [5.314, 8.679, 8.645], [4.929, 1.329, 6.291], [5.962, 0.818, 11.287], [7.54, 4.069, 10.71], [2.608, 2.638, 12.682], [9.841, 3.925, 7.165], [7.976, 2.601, 11.439], [7.209, 1.816, 14.329], [10.224, 4.981, 10.696], [1.359, 10.039, 5.684], [8.41, 9.022, 7.632], [3.289, 8.158, 5.865], [5.456, 6.79, 6.661], [7.831, 5.34, 11.618], [3.045, 9.826, 7.877], [9.927, 9.384, 7.203], [4.429, 6.602, 10.272], [8.284, 3.799, 7.626], [3.738, 1.966, 11.672], [3.871, 9.194, 15.515], [10.483, 0.13, 6.33], [8.13, 9.453, 13.491], [7.74, 1.018, 6.212], [6.879, 6.454, 7.356], [4.402, 2.863, 6.372], [0.426, 1.409, 7.2], [1.47, 3.204, 11.606], [3.821, 6.833, 6.644], [3.861, 0.31, 5.601], [0.484, 7.224, 15.513], [9.122, 7.174, 10.753], [8.003, 7.577, 7.027], [0.567, 2.962, 7.591], [3.082, 6.84, 8.122], [0.992, 4.101, 10.366], [7.867, 2.301, 7.199], [8.279, 9.181, 9.224], [9.19, 0.723, 5.458], [6.716, 6.516, 8.975], [3.444, 5.372, 6.017], [4.472, 10.071, 8.651], [1.948, 3.514, 7.017], [9.666, 4.568, 13.039], [3.963, 10.297, 10.159], [2.856, 9.693, 6.247], [10.218, 6.934, 12.908], [6.099, 2.429, 13.314], [3.406, 5.772, 9.292], [6.531, 8.123, 10.952], [9.52, 4.085, 14.539], [8.104, 3.951, 9.218], [0.556, 2.949, 9.209], [3.469, 4.04, 6.967], [1.764, 1.34, 13.229], [7.447, 10.14, 6.994], [6.87, 8.626, 13.958], [6.341, 2.318, 11.721], [3.261, 3.679, 13.66], [9.451, 5.86, 11.876], [9.471, 9.015, 14.297], [3.98, 4.497, 8.472], [5.157, 0.792, 7.825], [2.132, 5.205, 10.046], [6.509, 1.433, 15.692], [4.369, 0.474, 11.576], [7.414, 4.981, 6.931], [8.155, 8.41, 10.677], [8.517, 9.459, 11.874], [7.195, 8.202, 19.684], [1.548, 8.804, 13.654], [7.345, 0.896, 20.217], [9.158, 5.202, 15.672], [0.509, 1.141, 18.61], [1.135, 3.537, 17.685], [7.338, 6.36, 18.842], [2.538, 4.5, 19.797], [6.5, 4.128, 16.76], [9.089, 2.122, 20.653], [2.1, 8.871, 24.344], [5.452, 7.48, 20.719], [2.098, 2.187, 22.819], [2.54, -0.06, 14.592], [5.597, 7.436, 22.824], [0.927, 1.77, 16.625], [3.848, 6.032, 22.338], [5.696, 2.118, 20.708], [9.099, 8.867, 24.349], [7.348, 8.554, 22.532], [2.097, 0.811, 24.291], [8.969, 7.376, 20.688], [9.473, 1.512, 16.355], [3.85, -0.478, 23.916], [3.826, 5.953, 20.194], [0.707, 5.237, 16.534], [2.098, 6.061, 24.294], [0.348, 8.554, 22.528], [0.351, 6.034, 22.337], [8.577, 9.857, 19.903], [0.348, 3.304, 22.526], [5.598, 2.188, 22.819], [7.349, -0.48, 23.917], [2.096, 3.619, 24.345], [7.347, 6.034, 22.338], [2.195, 7.246, 20.748], [3.847, 0.783, 22.335], [7.349, 4.771, 23.917], [0.351, 0.782, 22.333], [9.098, 2.187, 22.818], [0.564, 6.374, 18.122], [5.6, 3.616, 24.348], [8.993, 3.551, 18.38], [3.848, 4.771, 23.92], [7.35, 0.783, 22.334], [0.507, -0.052, 20.24], [0.349, 4.77, 23.916], [9.099, 6.058, 24.292], [0.429, 3.227, 19.578], [3.849, 3.305, 22.531], [2.583, 5.587, 16.238], [9.098, 7.437, 22.823], [5.173, 4.537, 19.941], [3.852, 8.557, 22.527], [9.098, 0.807, 24.287], [3.4, 9.856, 18.403], [2.1, 7.437, 22.822], [3.88, 9.041, 20.128], [0.349, -0.478, 23.915], [10.113, 4.886, 20.206], [3.909, 2.887, 19.9], [0.455, 8.756, 19.142], [5.598, 8.865, 24.353], [2.244, 9.911, 20.806], [9.099, 3.617, 24.346], [1.956, 2.182, 20.626], [7.921, 2.705, 17.026], [7.168, 1.377, 18.285], [0.291, 6.799, 20.07], [5.6, 0.805, 24.286], [7.349, 3.305, 22.529], [5.596, 6.056, 24.294], [4.698, 7.784, 13.826], [2.855, 1.625, 15.72], [5.795, 9.928, 19.912], [4.207, 2.354, 18.095], [10.158, 1.161, 11.818], [5.245, 6.218, 15.201], [7.663, 4.58, 20.182], [5.182, 0.205, 17.35], [0.406, 3.466, 15.157], [9.282, 9.634, 17.173], [6.937, 8.675, 17.731], [8.259, 3.021, 14.635], [1.168, -0.274, 16.064], [3.812, 7.349, 18.767], [8.042, 0.592, 13.658], [4.149, 3.909, 15.863], [7.085, 6.352, 16.555], [2.252, 8.118, 17.208], [4.048, 10.096, 12.868]]}, "run_times": ["melt and quench of 2 cells with the learned potential PET-MAD, 64 runs (163 atoms): 2,052 to 6,384 s each on 4 vCPUs (AMD EPYC, Intel Xeon).", "r²SCAN relaxation, 128 runs (163 atoms): 150 to 1,364 s each on 16 vCPUs (AMD EPYC, Intel Xeon).", "HSE06 single point, 4 runs (163 atoms): 572 to 714 s each on 16 vCPUs (AMD EPYC)."]}